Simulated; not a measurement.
{"formula": "Sc4MgPdAl2", "space_group": "R-3m", "property": "relaxed structure and formation energy", "method": {"name": "r²SCAN", "program": "dft", "known_error": "On alloys and other crystals with few anions or none in our tests, it missed measured formation enthalpies by 0.05 eV per atom and volumes by 1.5% on average. Its competing phases and elements may have used any of our builds. Put on one zero, their energies agreed within 0.13 meV per atom in nine of ten, but about one magnetic run in fifty ended in another state."}, "notes": ["A learned potential took the relaxation's first steps, and DFT finished it. No distortion of lower symmetry was looked for, except any that an order of spins or orbitals brings, so the crystal may be unstable against one.", "The hull is built from a list of measured and predicted phases of these elements, in the same method. Most of those were relaxed by a learned potential and then loosely by DFT, which in a few left the potential's cell as it was.", "In our tests the cohesive energies of 22 transition metals missed by 0.4 eV per atom on average, and a compound carries its elements' errors in proportion.", "The states at the Fermi level are averaged over about 0.1 eV.", "A label such as Sc1 counts that element's sites, in the structure's order.", "The formation energy is relative to hcp Sc (ferromagnetic in r²SCAN, unlike the real metal; the moments lower that metal by about 40 meV per Sc atom), hcp Mg, fcc Pd (ferromagnetic in r²SCAN, unlike the real metal; the moments lower that metal by about 10 meV per Pd atom) and fcc Al.", "Our list of phases has no other structure of this formula, so none was compared."], "structure": {"cell": {"a": 4.829, "c": 23.583}, "sites": [["Sc", "6c", 0, 0, 0.1302], ["Sc", "6c", 0, 0, 0.3824], ["Mg", "3a", 0, 0, 0], ["Pd", "3b", 0, 0, 0.5], ["Al", "6c", 0, 0, 0.2558]], "relaxed_in": "r²SCAN", "before_relaxation": {"source": "a calculated one from the Alexandria database", "space_group": "R-3m", "cell": {"a": 4.835, "c": 23.64}, "sites": [["Sc", "6c", 0, 0, 0.1295], ["Sc", "6c", 0, 0, 0.3816], ["Mg", "3a", 0, 0, 0], ["Pd", "3b", 0, 0, 0.5], ["Al", "6c", 0, 0, 0.2554]]}}, "values": {"formation_energy_eV_per_atom": -0.488, "energy_above_hull_meV_per_atom": 20, "cohesive_energy_eV_per_atom": 4.13, "band_gap_eV": 0.0, "states_at_fermi_level_per_eV_per_atom": 0.44, "unenhanced_sommerfeld_coefficient_mJ_per_K2_per_mol_of_atoms": 1.04, "density_g_per_cm3": 3.81, "volume_Å3_per_atom": 19.84, "magnetic_order": "none", "dimensions_of_bonding": 3, "is_polar": false, "nearest_neighbours_Å": {"Sc–Pd": 2.77, "Sc–Al": 2.87, "Sc–Mg": 3.02}, "neighbours": {"Sc1": "3 Pd at 2.92 Å, 4 Al (1 at 2.96 and 3 at 3.05 Å), 1 Mg at 3.07 Å and 6 Sc (3 at 3.28 and 3 at 3.38 Å)", "Sc2": "1 Pd at 2.77 Å, 4 Al (3 at 2.87 and 1 at 2.98 Å), 3 Mg at 3.02 Å and 6 Sc (3 at 3.38 and 3 at 3.62 Å)", "Mg": "8 Sc (6 at 3.02 and 2 at 3.07 Å) and 6 Al at 3.33 Å", "Pd": "8 Sc (2 at 2.77 and 6 at 2.92 Å) [cube]", "Al": "8 Sc at 2.87 to 3.05 Å and 3 Mg at 3.33 Å"}, "shortest_distances_of_other_pairs_Å": {"Pd–Al": 3.49}, "lowest_mixture_of_other_formulas": [{"formula": "Sc3MgAl2", "space_group": "P-3m1", "share_of_atoms": 0.557, "formation_energy_eV_per_atom": -0.37, "structure_is_from": "our own calculations"}, {"formula": "Sc2Pd", "space_group": "Fd-3m", "share_of_atoms": 0.189, "formation_energy_eV_per_atom": -0.662, "structure_is_from": "the Materials Project"}, {"formula": "Sc6Pd5Al7", "space_group": "P6_3/mcm", "share_of_atoms": 0.165, "formation_energy_eV_per_atom": -0.864, "structure_is_by_analogy": true}, {"formula": "Sc5Mg4Pd2", "space_group": "Pbam", "share_of_atoms": 0.088, "formation_energy_eV_per_atom": -0.387, "structure_is_by_analogy": true}], "energy_above_that_mixture_meV_per_atom": 20}, "notes_on_the_results": {"notes": ["No lower state came from starting with parallel spins."]}, "run_times": {"relaxation_and_ground_state": ["The learned potential PET-MAD, first guess at the structure, which DFT may not use (8 atoms): 18 s on 4 vCPUs (AMD EPYC).", "r²SCAN single point, 5 runs (8 atoms): from 7 s (242 k-points, light settings) to 10 s (242 k-points, spin-polarised, light settings) on 4 vCPUs (AMD EPYC), summing to 45 s.", "r²SCAN relaxation (8 atoms, 256 k-points, 4 steps): 13 s on 4 vCPUs (AMD EPYC).", "r²SCAN single point with band energies (8 atoms, 256 k-points, bands at 154 k-points): 7 s on 16 vCPUs (AMD EPYC).", "Together these used 6.9 vCPU-minutes."]}}